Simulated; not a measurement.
{"formula": "Zr2Rh5Si3", "space_group": "Cmc2_1", "property": "electric field gradients and quadrupole couplings", "method": {"name": "r²SCAN", "program": "dft", "known_error": "In our tests on 74 crystals, 83 quadrupole couplings of various elements lay typically 10% from the measured ones, and within 25% four times in five, though small ones can be far off."}, "notes": ["The gradients are for atoms at rest. Vzz is the tensor's principal value of largest size. A coupling is the size of eQVzz/h, for the isotope's tabulated quadrupole moment Q (Stone, IAEA, INDC(NDS)-0833, 2021). A site's number counts its element's sites in the structure's order."], "caution": "Some of these results are doubtful; see the notes after them.", "values": {"sites": {"Zr1": {"Vzz_1e21_V_per_m2": 3.49, "asymmetry": 0.83, "Vzz_axis": "along a", "isotope": "91Zr", "quadrupole_coupling_size_MHz": 14.8, "highest_NQR_line_MHz": 4.04}, "Zr2": {"Vzz_1e21_V_per_m2": -6.01, "asymmetry": 0.92, "Vzz_axis": "along a", "isotope": "91Zr", "quadrupole_coupling_size_MHz": 25.6, "highest_NQR_line_MHz": 6.84}, "Rh1": {"Vzz_1e21_V_per_m2": -6.12, "asymmetry": 0.09}, "Rh2": {"Vzz_1e21_V_per_m2": -5.39, "asymmetry": 0.71}, "Rh3": {"Vzz_1e21_V_per_m2": -6.84, "asymmetry": 0.06}, "Rh4": {"Vzz_1e21_V_per_m2": 1.92, "asymmetry": 0.44}, "Rh5": {"Vzz_1e21_V_per_m2": -4.28, "asymmetry": 0.24}, "Si1": {"Vzz_1e21_V_per_m2": -2.26, "asymmetry": 0.42}, "Si2": {"Vzz_1e21_V_per_m2": 0.37, "asymmetry": 0.21}, "Si3": {"Vzz_1e21_V_per_m2": 1.4, "asymmetry": 0.94}}}, "structure": {"cell": {"a": 3.913, "b": 23.571, "c": 6.471}, "sites": [["Zr", "4a", 0, 0.0204, 0], ["Zr", "4a", 0, 0.3246, 0.0273], ["Rh", "4a", 0, 0.0979, 0.367], ["Rh", "4a", 0, 0.2076, 0.2477], ["Rh", "4a", 0, 0.2085, 0.8301], ["Rh", "4a", 0, 0.3728, 0.5327], ["Rh", "4a", 0, 0.4444, 0.1639], ["Si", "4a", 0, 0.1121, 0.7575], ["Si", "4a", 0, 0.2695, 0.5374], ["Si", "4a", 0, 0.4542, 0.7908]], "relaxed_in": "r²SCAN", "starting_structure": "a calculated one from the Alexandria database"}, "ground_state": {"method": "r²SCAN", "program": "dft", "energy_above_hull_meV_per_atom": 48, "magnetic_order": "none"}, "notes_on_the_results": {"notes": ["At Rh1, Rh2, Rh3, Rh4, Rh5, Si1, Si2 and Si3, a coarser mesh of k-points may change the gradient by up to a quarter, or by 0.04 × 10²¹ V/m² where it is small.", "Where the asymmetry is near 1, Vzz's sign and axis say little."]}, "run_times": {"this_property": ["r²SCAN single point with electric field gradients, 2 runs (20 atoms): 29 s (360 k-points) and 1.7 min (864 k-points) on 16 vCPUs."]}}